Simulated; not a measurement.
{"series": "Guests making the same hops into vacancies of amorphous TiSi, in which only the guest changes", "guest": "Ti", "host": "amorphous TiSi", "what": "One Ti atom on a site of Ti, hopping into a vacancy of that site's element beside it. A real glass needn't diffuse by vacancies, which can close up, above all when it's warm.", "method": "Plane-wave PAW DFT in our DFT code, in neutral cells at the host's own lattice, with a Gaussian smearing of 0.1 eV and no vibrational terms. r²SCAN relaxed the atoms to about 0.025 eV/Å, and ran climbing-image elastic bands to 0.06, at the one k-point (¼, ¼, ¼) and without the program's default test that a top has only one unstable direction. Its energies are single points with a search for lower electronic states, on a shifted 2×2×2 mesh, with a smooth cutoff centred on 510 eV, and are extrapolated to no smearing. PBEsol and RPBE have the same structures, scaled to the host's volume in that functional, with no relaxation or search of their own, so a very low barrier can come out negative. They start from r²SCAN's state, or for a foreign guest from V to Ni afresh, with a moment on it.", "search": "The learned potential PET-MAD-S 1.6 tried 24 random vacancies, each with up to three of its nearest like atoms. 23 stayed open at both ends of a hop with a barrier, and each took its easiest such hop. r²SCAN ran 12 of them for the host's own atom, and these are among those that it confirmed. So they aren't a fair sample of all its sites, and probably favour that atom over a guest. A guest starts from that atom's band. The potential also relaxed three bowed paths for it, and r²SCAN ran the lowest that went another way, if that was about as low. Other neighbours' hops, and the vacancy's way back round the guest, weren't tried.", "definitions": "The substitution energy is that of exchanging a host atom for the guest, with both elements as reservoirs. It and the binding count from any lower state to which the host relaxed once its atom was put back (host_settled_by_eV). A vacancy's formation energy is against its own element too. The binding is positive where the guest makes the vacancy cheaper to form. The barrier is the path's top over its start. The activation over the host's own atom is the guest's barrier, less that atom's on the same hop and less the binding. An element's reference is its crystal, relaxed in each functional: hexagonal close-packed Ti. A rate is (kT/h) exp(−barrier/kT), with that prefactor assumed, for a guest that is already at the start. It ignores the hop back, and so is no rate of diffusion. Neighbours lie within 0.45 Å of the sum of the two covalent radii. Charges and volumes are Bader's, and are null where the program warned of unstable basins at or beside the guest, and for Be, whose charges proved erratic. Moments are Hirshfeld's, and in a host that is otherwise no magnet a small one on the cell alone may be an artefact. atoms_near lists those within 3.6 Å of the guest, by their x, y and z from it in Å. band is at the one k-point, and gives each image's distance of the guest from its start in Å, and its energy in eV. Of the other bands, an unfinished one was usually stopped as too high, so its top is no saddle, and one to no well ends under 0.05 eV below its top. band's_warnings are the program's own codes. estimated_change_at_a_relaxed_volume_eV comes from the pressures and the bulk modulus, and isn't included in any value.", "lab_check": "This sort of host hasn't been checked. In metallic glasses, changes between guests in the main method's mean activation over the host's own atom missed those in measured activation energies of diffusion by 105% of their size.", "known_errors": "Sites differ, and one guest's barriers in one host scatter by a median 60% of their mean. A missed path leaves a barrier too high. Twice as many bowed paths from another seed moved 48 barriers by a mean of 0.000 eV (0.0% of their mean size). Going from the one k-point to the mesh moved 1309 barriers of voids and vacancies by a mean of 0.05 eV (5% of their mean size), and a 3×3×3 mesh then moved 16 voids' barriers by a mean of 0.02 eV (1% of their mean size). VASP's r²SCAN, on the same structures, differed from 23 barriers by a mean of 0.005 eV (0.5% of their mean size). The test of a top's order left 13 voids' barriers unchanged, 12 of them in metallic glasses. Three more, in trial cells of nitrides, gave no comparison, as the repeat found a lower start. No larger cell was tried.", "the_host": {"cells": "3 periodic cells with no surface, chosen from four or five for a low energy and no strong Bragg peak, though so small a cell can be partly ordered or demixed. Learned potentials quenched them from the melt (NEP89, under 1 GPa, at about 2, 10 and 30 K/ps). The learned PET-MAD-S 1.6 annealed each briefly and kept whichever of 450 or more local disturbances, swaps of unlike atoms among them, lowered it, and r²SCAN relaxed it to about zero stress. Such a glass can still settle further, and a deposited film can be more porous, less pure or crystalline.", "atoms_in_a_cell": {"Si": 54, "Ti": 54}, "in_r²SCAN_without_spin": {"density_g_cm3": 4.21, "one_cell's_rough_bulk_modulus_GPa": 140, "states_at_the_Fermi_level_per_eV_and_atom": 0.58, "mean_Bader_charges_e": {"Si": -1.16, "Ti": 1.16}}}, "over_the_hops": {"on_Ti_sites": {"barrier_eV": {"count": 4, "mean": {"r²SCAN": 0.91, "PBEsol": 0.89, "RPBE": 0.83}, "r²SCAN's_range": [0.69, 1.09], "r²SCAN's_standard_error": 0.1, "methods'_agreement_beyond_0.05_eV": {"on_each_member's_sign": {"agree": 4, "disagree": 0}, "on_each_pair's_order": {"agree": 5, "disagree": 0, "too_close_to_tell": 1}}}}}, "hops": [{"hop": 1, "cell": 1, "between_sites_of": "Ti", "barrier_eV": {"r²SCAN": 0.79, "PBEsol": 0.83, "RPBE": 0.7}, "end_over_start_eV": {"r²SCAN": -0.67, "PBEsol": -0.61, "RPBE": -0.63}, "vacancy's_formation_energy_with_no_guest_eV": {"r²SCAN": 2.57, "PBEsol": 2.69, "RPBE": 2.38}, "log10_of_the_hop's_rate_per_s": {"100 °C": {"r²SCAN": 2.2, "PBEsol": 1.7, "RPBE": 3.4, "spread": 1.7}, "400 °C": {"r²SCAN": 7.2, "PBEsol": 7.0, "RPBE": 7.9, "spread": 0.9}}, "in_r²SCAN": {"at_the_start": {"neighbours": {"Si": {"count": 7, "shortest_Å": 2.62, "mean_Å": 2.82}, "Ti": {"count": 6, "shortest_Å": 2.81, "mean_Å": 3.03}}, "charge_e": 1.08, "volume_Å³": 12.1, "moment_μB": 0.0, "atoms_near": "Si -0.96 1.48 1.94; Si 1.93 -1.51 1.28; Si 2.16 1.52 -0.83; Si 0.43 -2.72 -0.35; Si -1.69 -1.96 1.02; Ti -1.40 -1.63 -1.82; Ti 1.69 1.33 1.85; Ti 0.02 1.79 -2.33; Si -1.57 2.46 -0.37; Ti -0.17 -0.86 2.89; Ti -2.91 0.37 0.76; Si -2.41 0.69 -1.78; Si 0.44 -0.48 -3.27; Ti 0.71 3.43 0.27"}, "at_the_top": {"neighbours": {"Si": {"count": 5, "shortest_Å": 2.49, "mean_Å": 2.69}, "Ti": {"count": 4, "shortest_Å": 2.91, "mean_Å": 3.05}}, "charge_e": 1.16, "volume_Å³": 13.0, "moment_μB": 0.0, "atoms_near": "Si 1.30 2.11 -0.23; Si 0.92 -1.28 2.04; Si -0.73 -2.46 0.37; Si -0.59 -0.11 -2.60; Ti -2.41 -1.19 -1.11; Ti -1.01 2.19 -1.66; Ti 0.80 1.65 2.41; Si 1.72 -2.60 -0.04; Ti 0.52 -2.38 -2.29; Si -1.74 1.88 2.38"}, "moving_most_across_the_top": "the guest", "at_the_end": {"neighbours": {"Si": {"count": 6, "shortest_Å": 2.53, "mean_Å": 2.7}, "Ti": {"count": 7, "shortest_Å": 2.83, "mean_Å": 3.19}}, "charge_e": 1.25, "volume_Å³": 11.5, "moment_μB": 0.0}, "jump_Å": 3.03, "neighbours_left_behind": 9, "other_atoms_that_moved_over_1_Å": [], "band": [[0.0, 0.0], [0.2, 0.1], [0.9, 0.64], [1.3, 0.8], [1.7, 0.62], [2.2, 0.11], [2.6, -0.18], [2.8, -0.39], [3.0, -0.59], [3.0, -0.65]], "moved_with_spin": false, "rise_in_the_cell's_pressure_from_start_to_top_GPa": 0.21, "estimated_change_at_a_relaxed_volume_eV": {"barrier": 0.0}}}, {"hop": 2, "cell": 1, "between_sites_of": "Ti", "barrier_eV": {"r²SCAN": 0.69, "PBEsol": 0.48, "RPBE": 0.59}, "end_over_start_eV": {"r²SCAN": 0.01, "PBEsol": 0.11, "RPBE": 0.05}, "vacancy's_formation_energy_with_no_guest_eV": {"r²SCAN": 2.22, "PBEsol": 2.21, "RPBE": 2.04}, "log10_of_the_hop's_rate_per_s": {"100 °C": {"r²SCAN": 3.6, "PBEsol": 6.3, "RPBE": 5.0, "spread": 2.7}, "400 °C": {"r²SCAN": 8.0, "PBEsol": 9.5, "RPBE": 8.8, "spread": 1.5}}, "in_r²SCAN": {"at_the_start": {"neighbours": {"Si": {"count": 8, "shortest_Å": 2.48, "mean_Å": 2.65}, "Ti": {"count": 6, "shortest_Å": 2.95, "mean_Å": 3.28}}, "charge_e": 1.24, "volume_Å³": 10.5, "moment_μB": 0.0, "atoms_near": "Si -1.04 -2.15 0.68; Si -1.03 1.03 2.03; Si 1.52 -0.27 -2.02; Si -2.40 0.96 0.09; Si -0.78 -0.72 -2.39; Si 2.00 1.84 -0.15; Si 1.39 -2.18 1.27; Si 0.20 2.14 -1.96; Ti -0.65 2.87 0.27; Ti 1.17 -2.70 -1.18; Ti -0.08 -1.04 3.09; Ti 1.32 1.82 2.44; Ti -2.96 -1.19 -1.11"}, "at_the_top": {"neighbours": {"Si": {"count": 6, "shortest_Å": 2.46, "mean_Å": 2.67}, "Ti": {"count": 5, "shortest_Å": 2.98, "mean_Å": 3.25}}, "charge_e": 1.22, "volume_Å³": 11.2, "moment_μB": 0.0, "atoms_near": "Si 0.26 2.41 -0.43; Si -0.37 -2.21 1.02; Si -0.55 0.03 -2.49; Si 0.71 -0.25 2.54; Si 2.39 0.69 -1.24; Ti -0.74 -2.45 -1.53; Ti -0.42 2.15 2.14; Si 2.89 -0.90 0.76; Si 1.73 -2.54 -0.81; Ti 2.38 1.64 1.33; Si -2.61 1.16 1.42; Si -2.76 -1.61 0.20; Ti -1.79 -0.80 2.76"}, "moving_most_across_the_top": "the guest", "at_the_end": {"neighbours": {"Si": {"count": 7, "shortest_Å": 2.51, "mean_Å": 2.66}, "Ti": {"count": 6, "shortest_Å": 2.82, "mean_Å": 3.22}}, "charge_e": 1.18, "volume_Å³": 11.1, "moment_μB": 0.0}, "jump_Å": 2.94, "neighbours_left_behind": 9, "other_atoms_that_moved_over_1_Å": [], "band": [[0.0, 0.0], [0.4, 0.18], [1.0, 0.31], [1.3, 0.44], [1.4, 0.52], [1.9], [2.4, 0.41], [2.6, 0.26], [2.8, 0.08], [2.9, -0.04]], "moved_with_spin": false, "rise_in_the_cell's_pressure_from_start_to_top_GPa": -0.36, "estimated_change_at_a_relaxed_volume_eV": {"barrier": -0.02}}}, {"hop": 3, "cell": 2, "between_sites_of": "Ti", "barrier_eV": {"r²SCAN": 1.09, "PBEsol": 1.05, "RPBE": 1.0}, "end_over_start_eV": {"r²SCAN": 0.33, "PBEsol": 0.47, "RPBE": 0.35}, "vacancy's_formation_energy_with_no_guest_eV": {"r²SCAN": 1.97, "PBEsol": 2.03, "RPBE": 1.84}, "log10_of_the_hop's_rate_per_s": {"100 °C": {"r²SCAN": -1.8, "PBEsol": -1.3, "RPBE": -0.6, "spread": 1.2}, "400 °C": {"r²SCAN": 5.0, "PBEsol": 5.3, "RPBE": 5.7, "spread": 0.7}}, "in_r²SCAN": {"at_the_start": {"neighbours": {"Si": {"count": 6, "shortest_Å": 2.54, "mean_Å": 2.7}, "Ti": {"count": 7, "shortest_Å": 2.87, "mean_Å": 3.12}}, "charge_e": 1.2, "volume_Å³": 11.7, "moment_μB": 0.0, "atoms_near": "Si 2.11 0.13 -1.40; Si -1.25 -1.47 -1.82; Si -2.02 1.72 0.36; Si 2.31 1.28 0.67; Si -1.18 1.66 -1.83; Si -1.34 -0.96 2.33; Ti 1.01 0.17 2.68; Ti -2.80 -0.67 0.03; Ti 0.26 2.86 1.13; Ti 0.23 0.17 -3.18; Ti 2.83 -1.33 0.68; Ti 1.26 -2.15 -2.02; Ti 1.24 2.65 -1.70; Si -1.11 1.63 2.90"}, "at_the_top": {"neighbours": {"Si": {"count": 6, "shortest_Å": 2.55, "mean_Å": 2.75}, "Ti": {"count": 5, "shortest_Å": 2.84, "mean_Å": 3.05}}, "charge_e": 1.14, "volume_Å³": 12.5, "moment_μB": 0.3, "cell's_moment_μB": 0.3, "moment's_size_in_each_method_μB": {"r²SCAN": 0.3, "PBEsol": 0.0, "RPBE": 0.0}, "atoms_near": "Si 1.55 -2.02 0.05; Si -1.16 0.08 -2.29; Si -1.37 0.66 2.15; Si 1.57 -0.77 2.21; Ti -2.64 0.96 -0.42; Ti 1.39 -0.66 -2.40; Si -0.91 -2.76 0.18; Ti 2.98 0.18 0.32; Ti 1.07 1.69 2.24; Si 1.98 1.62 -1.63; Ti -0.88 -2.63 -2.26; Si -3.15 -1.71 -0.26"}, "moving_most_across_the_top": "the guest", "at_the_end": {"neighbours": {"Si": {"count": 7, "shortest_Å": 2.5, "mean_Å": 2.67}, "Ti": {"count": 5, "shortest_Å": 2.8, "mean_Å": 3.28}}, "charge_e": 1.18, "volume_Å³": 11.5, "moment_μB": 0.0}, "jump_Å": 2.81, "neighbours_left_behind": 9, "other_atoms_that_moved_over_1_Å": [], "band": [[0.0, 0.0], [0.3, 0.2], [0.8, 0.63], [1.2, 0.94], [1.6, 1.08], [2.0, 0.92], [2.4, 0.65], [2.7, 0.37], [2.8, 0.3]], "moved_with_spin": false, "rise_in_the_cell's_pressure_from_start_to_top_GPa": 0.16, "estimated_change_at_a_relaxed_volume_eV": {"barrier": 0.01}}}, {"hop": 4, "cell": 3, "between_sites_of": "Ti", "barrier_eV": {"r²SCAN": 1.08, "PBEsol": 1.18, "RPBE": 1.02}, "end_over_start_eV": {"r²SCAN": -0.01, "PBEsol": 0.06, "RPBE": -0.01}, "vacancy's_formation_energy_with_no_guest_eV": {"r²SCAN": 2.47, "PBEsol": 2.56, "RPBE": 2.29}, "log10_of_the_hop's_rate_per_s": {"100 °C": {"r²SCAN": -1.7, "PBEsol": -3.1, "RPBE": -0.9, "spread": 2.2}, "400 °C": {"r²SCAN": 5.0, "PBEsol": 4.3, "RPBE": 5.5, "spread": 1.2}}, "in_r²SCAN": {"at_the_start": {"neighbours": {"Si": {"count": 8, "shortest_Å": 2.63, "mean_Å": 2.77}, "Ti": {"count": 5, "shortest_Å": 3.14, "mean_Å": 3.35}}, "charge_e": 1.27, "volume_Å³": 11.9, "moment_μB": 0.0, "atoms_near": "Si -1.68 -0.58 -1.93; Si 0.51 2.40 -0.94; Si 1.94 1.65 0.86; Si -1.31 -2.36 -0.50; Si 1.90 -1.36 -1.51; Si 0.33 0.18 -2.81; Si 0.19 -1.11 2.63; Si -2.68 1.34 0.08; Ti 0.99 -2.94 0.52; Ti -1.94 0.48 2.48; Ti 3.23 -0.46 0.59; Ti 2.68 1.14 -1.93"}, "at_the_top": {"neighbours": {"Si": {"count": 5, "shortest_Å": 2.51, "mean_Å": 2.65}, "Ti": {"count": 4, "shortest_Å": 3.04, "mean_Å": 3.31}}, "charge_e": 1.24, "volume_Å³": 13.1, "moment_μB": 0.0, "atoms_near": "Si 2.15 0.43 1.21; Si 1.17 1.58 -1.74; Si -2.64 0.01 0.22; Si 0.31 -0.91 -2.52; Si -1.62 -1.70 -1.51; Ti -1.67 1.10 -2.29; Ti 2.79 -0.32 -1.67; Ti -1.92 -0.79 2.73; Si 1.81 -2.66 -1.26; Si 0.15 -2.31 2.59; Ti 1.95 2.87 0.41"}, "moving_most_across_the_top": "the guest", "at_the_end": {"neighbours": {"Si": {"count": 6, "shortest_Å": 2.54, "mean_Å": 2.6}, "Ti": {"count": 7, "shortest_Å": 3.07, "mean_Å": 3.24}}, "charge_e": 1.26, "volume_Å³": 11.4, "moment_μB": 0.0}, "jump_Å": 2.83, "neighbours_left_behind": 8, "other_atoms_that_moved_over_1_Å": [], "band": [[0.0, 0.0], [0.1, 0.1], [0.1, 0.39], [0.6, 0.8], [1.2, 1.05], [1.7, 0.99], [2.1, 0.95], [2.5, 0.62], [2.7, 0.37], [2.8, 0.07], [2.8, 0.0]], "moved_with_spin": false, "rise_in_the_cell's_pressure_from_start_to_top_GPa": 0.54, "estimated_change_at_a_relaxed_volume_eV": {"barrier": 0.01}}}], "run_times": ["r²SCAN relaxations and elastic bands in our DFT code, for a hop into a vacancy, 4 runs (107 atoms): 23 to 32 s each on one H200.", "searches for lower electronic states, and single points in r²SCAN, PBEsol and RPBE, in our DFT code, 6 runs (107 to 108 atoms): 31 to 106 s each on one H200.", "r²SCAN relaxation of an element's crystal in our DFT code (2 atoms): 12 s on 8 vCPUs (AMD EPYC).", "PBEsol relaxation of an element's crystal in our DFT code (2 atoms): 8 s on 8 vCPUs (AMD EPYC).", "RPBE relaxation of an element's crystal in our DFT code (2 atoms): 8 s on 8 vCPUs (AMD EPYC).", "searches for lower electronic states, and single points in r²SCAN, PBEsol and RPBE, in our DFT code (108 atoms): 35 s on one H100."]}